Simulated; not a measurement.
{"formula": "LaScZn4", "space_group": "P6/mmm", "property": "electric field gradients and quadrupole couplings", "method": {"name": "r²SCAN", "program": "dft", "known_error": "In our tests on 74 crystals, 83 quadrupole couplings of various elements lay typically 10% from the measured ones, and within 25% four times in five, though small ones can be far off."}, "notes": ["The gradients are for atoms at rest. Vzz is the tensor's principal value of largest size. A coupling is the size of eQVzz/h, for the isotope's tabulated quadrupole moment Q (Stone, IAEA, INDC(NDS)-0833, 2021)."], "caution": "Some of these results are doubtful; see the notes after them.", "values": {"sites": {"La": {"Vzz_1e21_V_per_m2": -8.41, "asymmetry": 0.0, "isotope": "139La", "quadrupole_coupling_size_MHz": 41.9, "highest_NQR_line_MHz": 8.98}, "Sc": {"Vzz_1e21_V_per_m2": 0.17, "asymmetry": 0.0, "Vzz_axis": "along c", "isotope": "45Sc", "quadrupole_coupling_size_MHz": 0.9, "highest_NQR_line_MHz": 0.193}, "Zn": {"Vzz_1e21_V_per_m2": 4.81, "asymmetry": 0.0, "isotope": "67Zn", "quadrupole_coupling_size_MHz": 14.2, "highest_NQR_line_MHz": 4.26}}}, "structure": {"cell": {"a": 4.382, "c": 7.272}, "sites": [["La", "1a", 0, 0, 0], ["Sc", "1b", 0, 0, 0.5], ["Zn", "4h", "1/3", "2/3", 0.3035]], "relaxed_in": "r²SCAN", "starting_structure": "a calculated one from the Alexandria database"}, "ground_state": {"method": "r²SCAN", "program": "dft", "energy_above_hull_meV_per_atom": 0, "magnetic_order": "none"}, "notes_on_the_results": {"notes": ["At Sc, a coarser mesh of k-points changes the gradient by 9%.", "At La and Zn, a coarser mesh of k-points may change the gradient by up to a quarter, or by 0.04 × 10²¹ V/m² where it is small."]}, "run_times": {"this_property": ["r²SCAN single point with electric field gradients (6 atoms, 4,332 k-points): 9 s on 16 vCPUs (AMD EPYC).", "r²SCAN single point with electric field gradients (6 atoms, 2,025 k-points): 20 s on 4 vCPUs (AMD EPYC).", "Together these used 3.7 vCPU-minutes."]}}